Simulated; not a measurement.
{"series": "Ions by the loss of OMe from M(OMe)4(NHMe2), in the gas", "what_changes": "the central atom, M", "about": "These values are gathered from the members' own records, and the series may have further members that aren't given here. A pair of members is compared in the methods that have both. The methods disagree on it if two put it in opposite orders, each by more than any stated margin, and it's otherwise too close to tell if one is within that margin. Signs are counted likewise. A percentage is null where the mean size is within the margin. Agreement between methods doesn't show that they're right.", "quantities": [{"quantity": "the threshold at 0 K of dissociative attachment, with the electron on what is lost, in eV"}, {"quantity": "the threshold at 0 K of dissociative ionisation, in eV", "methods_and_checks": ["A threshold is the least energy that an electron has to bring for the parts at rest, with no barrier or resonance calculated, and a negative one means that the step gives out energy. Single points in PySCF, in a triple-zeta basis with diffuse functions (quadruple zeta for CCSD(T)), on ωB97X-D3(BJ) structures, with a shared spin–orbit shift and, unless the value is vertical, zero-point energy. A member may never have been made. Each ion has the lowest form that any start reached. Other isomers weren't searched for, and may lie lower. The check that follows covers only the members that are marked as within it. On 16 measured thresholds of dissociative ionisation (of halomethanes, three hydrides and three carbonyls), ωB97M-V is off by a mean of 0.25 eV (2.1%), which passes the limit of 3% that was set beforehand, as do its trends."], "members": [{"member": "e⁻ + Ti(OMe)4(NHMe2) → Ti(OMe)3(NHMe2)⁺ + OCH3 + 2 e⁻", "ωB97M-V": 8.64, "PBE0-D3(BJ)": 8.43, "r²SCAN-D4": 8.5, "B2GP-PLYP-D3(BJ)": 8.56}, {"member": "e⁻ + Zr(OMe)4(NHMe2) → Zr(OMe)3(NHMe2)⁺ + OCH3 + 2 e⁻", "ωB97M-V": 8.97, "PBE0-D3(BJ)": 8.75, "r²SCAN-D4": 8.78, "B2GP-PLYP-D3(BJ)": 8.95}, {"member": "e⁻ + Hf(OMe)4(NHMe2) → Hf(OMe)3(NHMe2)⁺ + OCH3 + 2 e⁻", "ωB97M-V": 9.08, "PBE0-D3(BJ)": 8.86, "r²SCAN-D4": 8.9, "B2GP-PLYP-D3(BJ)": 9.07}], "agreement": {"margin": 0.05, "all methods": {"on_each_member's_sign": {"agree": 3, "disagree": 0}, "on_each_pair's_order": {"agree": 3, "disagree": 0}}, "PBE0-D3(BJ) against ωB97M-V": {"on_each_member's_sign": {"agree": 3, "disagree": 0}, "on_each_pair's_order": {"agree": 3, "disagree": 0}, "mean_difference": -0.217, "mean_absolute_difference_as_percent_of_the_mean_size": 2.4, "mean_absolute_difference_in_changes_between_members_as_percent_of_their_mean_size": 2.3}, "r²SCAN-D4 against ωB97M-V": {"on_each_member's_sign": {"agree": 3, "disagree": 0}, "on_each_pair's_order": {"agree": 3, "disagree": 0}, "mean_difference": -0.17, "mean_absolute_difference_as_percent_of_the_mean_size": 1.9, "mean_absolute_difference_in_changes_between_members_as_percent_of_their_mean_size": 11.4}, "B2GP-PLYP-D3(BJ) against ωB97M-V": {"on_each_member's_sign": {"agree": 3, "disagree": 0}, "on_each_pair's_order": {"agree": 3, "disagree": 0}, "mean_difference": -0.0367, "mean_absolute_difference_as_percent_of_the_mean_size": 0.4, "mean_absolute_difference_in_changes_between_members_as_percent_of_their_mean_size": 15.9}}}, {"quantity": "the threshold at 0 K of dissociative attachment, with the electron on what remains, in eV"}]}